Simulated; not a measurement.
{"formula": "Na2MgThS4", "space_group": "P2/m", "property": "relaxed structure and formation energy", "method": {"name": "r²SCAN", "program": "our DFT code", "known_error": "On compounds other than oxides and halides in our tests, it missed measured formation enthalpies by 0.06 eV per atom and volumes by 1.6% on average. Its competing phases and elements may have used any of our builds. Put on one zero, their energies agreed within 0.13 meV per atom in nine of ten, but about one magnetic run in fifty ended in another state."}, "notes": ["A learned potential took the relaxation's first steps, and DFT finished it. No distortion of lower symmetry was looked for, except any that an order of spins or orbitals brings, so the crystal may be unstable against one.", "The values with spin–orbit coupling rest on a further run, with no atom moved. All the others leave it out. In our tests on ThN and ThTe, the coupling raised the formation energy by 0.01 eV per atom in our DFT code, but by 0.06 and 0.03 in VASP.", "The hull is built from a list of measured and predicted phases of these elements, in the same method. Most of those were relaxed by a learned potential and then loosely by DFT, which in a few left the potential's cell as it was.", "In our tests the cohesive energies of Th to Cm missed by up to 1 eV per atom.", "A label such as Na1 counts that element's sites, in the structure's order.", "The formation energy is relative to bcc Na, hcp Mg, fcc Th and orthorhombic S₈.", "Our list of phases has no other structure of this formula, so none was compared.", "Thorium has no stable isotope, so this crystal is radioactive.", "The gap in r²SCAN is typically 20 to 30% too narrow, by our tests."], "values": {"formation_energy_eV_per_atom": -1.819, "energy_above_hull_meV_per_atom": 40, "cohesive_energy_eV_per_atom": 4.52, "band_gap_eV": 2.69, "gap_is_direct": false, "least_direct_gap_eV": 2.73, "density_g_per_cm3": 3.96, "volume_Å3_per_atom": 22.56, "magnetic_order": "none", "formation_energy_with_spin_orbit_eV_per_atom": -1.819, "band_gap_with_spin_orbit_eV": 2.68, "least_direct_gap_with_spin_orbit_eV": 2.72, "dimensions_of_bonding": 3, "is_polar": false, "nearest_neighbours_Å": {"Mg–S": 2.7, "Th–S": 2.74, "Na–S": 2.87}, "neighbours": {"Na1": "6 S (2 at 2.87 and 4 at 2.89 Å) [NaS₆ octahedron, angles 84 to 96°]", "Na2": "6 S (2 at 2.90 and 4 at 2.98 Å) [NaS₆ octahedron, angles 85 to 95°]", "Mg": "6 S (2 at 2.70 and 4 at 2.71 Å) [MgS₆ octahedron, angles 84 to 96°]", "Th": "6 S (2 at 2.74 and 4 at 2.79 Å) [ThS₆ octahedron, angles 87 to 93°]", "S1": "2 Mg at 2.71 Å, 1 Th at 2.74 Å and 3 Na (1 at 2.87 and 2 at 2.98 Å)", "S2": "1 Mg at 2.70 Å, 2 Th at 2.79 Å and 3 Na (2 at 2.89 and 1 at 2.90 Å)"}, "shortest_distances_of_other_pairs_Å": {"Na–Na": 3.93, "Mg–Th": 3.93, "Na–Mg": 4.0, "Na–Th": 4.0}, "lowest_mixture_of_other_formulas": [{"formula": "Na2ThS3", "space_group": "C2/m", "share_of_atoms": 0.75, "formation_energy_eV_per_atom": -1.919, "structure_is_by_analogy": true}, {"formula": "MgS", "space_group": "Fm-3m", "share_of_atoms": 0.25, "formation_energy_eV_per_atom": -1.677, "structure_is_from": "the Materials Project"}], "energy_above_that_mixture_meV_per_atom": 40}, "structure": {"cell": {"a": 6.741, "b": 4.034, "c": 7.019, "beta": 108.99}, "sites": [["Na", "1a", 0, 0, 0], ["Na", "1e", 0.5, 0.5, 0], ["Mg", "1f", 0, 0.5, 0.5], ["Th", "1g", 0.5, 0, 0.5], ["S", "2m", 0.231, 0, 0.721], ["S", "2n", 0.249, 0.5, 0.267]], "relaxed_in": "r²SCAN", "before_relaxation": {"source": "a calculated one from the Alexandria database", "space_group": "P2/m", "cell": {"a": 6.752, "b": 4.053, "c": 7.077, "beta": 109.02}, "sites": [["Na", "1a", 0, 0, 0], ["Na", "1e", 0.5, 0.5, 0], ["Mg", "1f", 0, 0.5, 0.5], ["Th", "1g", 0.5, 0, 0.5], ["S", "2m", 0.2302, 0, 0.719], ["S", "2n", 0.2512, 0.5, 0.2688]]}}, "notes_on_the_results": {"notes": ["Through its 6 S, Na1 shares edges with 6 Na, 4 Mg and 2 Th, and corners with 6 Th. Through its 6 S, Na2 shares edges with 6 Na, 2 Mg and 4 Th, and corners with 6 Mg. Through its 6 S, Mg shares edges with 6 Na, 2 Mg and 4 Th, and corners with 6 Na. Through its 6 S, Th shares edges with 6 Na, 4 Mg and 2 Th, and corners with 6 Na.", "No moments survive from a start with parallel spins.", "The band gap is indirect, from the zone-boundary point k = (0, 0.5, 0) to Γ. The least direct gap lies at Γ. Here k is in the reciprocal axes of the conventional cell."]}, "run_times": {"relaxation_and_ground_state": ["The learned potential PET-MAD, first guess at the structure, which DFT may not use (8 atoms): 9 s on 4 vCPUs (AMD EPYC).", "Our DFT code, r²SCAN single point, 3 runs (8 atoms): from 7 s (32 k-points) to 18 s (54 k-points, spin-polarised) on 4 vCPUs (Intel Xeon), summing to 42 s.", "Our DFT code, r²SCAN relaxation (8 atoms, 54 k-points, 4 steps): 13 s on 4 vCPUs (Intel Xeon).", "Our DFT code, r²SCAN single point with band energies, 2 runs (8 atoms, 54 k-points): 12 s (bands at 10 k-points) and 20 s (bands at 115 k-points) on 4 vCPUs (Intel Xeon).", "Our DFT code, r²SCAN+SOC single point with band energies (8 atoms, 32 k-points, bands at 12 k-points): 16 s on 4 vCPUs (Intel Xeon).", "Together these used 7.5 vCPU-minutes."]}}